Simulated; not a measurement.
{"formula": "TiNb4S8", "space_group": "P6_3/mmc", "property": "surface energy and work function", "of": {"face": "(1 0 -1 0)", "termination": "half a plane of Nb, with 2 S at 0.93 Å, 2 S at 1.90 Å, TiNb2 at 2.86 Å, 2 S at 3.82 Å, 2 S at 4.79 Å, 2 Nb at 5.75 Å and 2 S at 6.72 Å beneath it as cut"}, "method": {"name": "r²SCAN on a slab", "program": "dft", "known_error": "In our r²SCAN tests on four faces of Fe and Ni, work functions were 0.25 to 1.0 eV too low, and Fe's mean surface energy matched measurement; other magnets' are untested."}, "notes": ["The slab was started in the crystal's magnetic order, and no other was tried at the face.", "The surface stress is rough: in our test on one face of a metal, it went from 0.8 to 1.9 N/m with the mesh and the thickness.", "The moments are sizes, for each element's outermost atoms, however deep those lie. Each is within a sphere whose radius is about 0.4 of its atom's shortest bond, so a change in that bond at the face changes the value by that alone.", "The cut leaves half of one plane on each side, and a face that ends in a whole plane can have very different values.", "The cut breaks 9.7 Nb–Nb (3.34 to 3.45 Å) and 9.7 Nb–S (2.51 to 2.52 Å) bonds per nm², for the two new faces together.", "The slab is bare and stoichiometric. A learned potential (PET-OMat) chose its cut and starting positions, from which r²SCAN relaxed it. A reconstruction may have been missed, and no other thickness was tried.", "The remaining notes are on the crystal's structure and ground state.", "Without a U, r²SCAN can turn an insulating sulfide or selenide with moments into a metal, as r²SCAN did GaV₄S₈ in our tests, though most such metals had no gap in HSE06 either."], "caution": "The crystal's structure or ground state is in some doubt; see the notes after the results.", "values": {"surface_energy_J_per_m2": 1.13, "work_function_eV": 3.84, "tensile_surface_stress_averaged_over_directions_N_per_m": 0.6, "outer_atoms_move_out_from_slab_middle_A": {"Nb": -0.22}, "moment_within_spheres_of_topmost_atoms_μB": {"Ti": 0.12}, "their_moment_within_spheres_in_the_crystal_μB": {"Ti": 0.0}}, "structure": {"cell": {"a": 6.681, "c": 12.318}, "sites": [["Ti", "2a", 0, 0, 0], ["Nb", "2b", 0, 0, 0.25], ["Nb", "6h", 0.4946, 0.9892, 0.25], ["S", "4f", "1/3", "2/3", 0.1214], ["S", "12k", 0.1666, 0.3332, 0.6224]], "relaxed_in": "r²SCAN", "starting_structure": "a calculated one from the Materials Project", "slab": {"atoms": 52, "thickness_A": 11.6, "surface_cell": {"a": 6.68, "b": 12.32, "gamma": 90.0}}}, "ground_state": {"method": "r²SCAN", "program": "dft", "energy_above_hull_meV_per_atom": 0, "magnetic_order": "ferromagnetic"}, "notes_on_the_results": {"notes": ["The remaining notes are on the crystal's structure and ground state.", "DFT often gives a metal weak moments that the real one lacks, so this one's may not be real."]}, "run_times": {"this_property": ["The learned potential PET-OMat, first guess at the structure, which DFT may not use (52 atoms): 9 s on 4 vCPUs (AMD EPYC).", "The learned potential PET-OMat, screening and relaxations of candidate slabs, 5 runs: from 9 s (at most 96 atoms) to 6.2 min (at most 162 atoms, 6 faces) on 16 vCPUs, summing to 12 min.", "r²SCAN relaxation in a fixed cell, 5 runs (spin-polarised, cell with vacuum): from 2.2 min (52 atoms, 18 k-points, 7 steps) to 27 min (104 atoms, 9 k-points, 14 steps) on 16 vCPUs (AMD EPYC), summing to 44 min.", "r²SCAN single point, 6 runs (52 atoms, spin-polarised): from 2.9 min (270 k-points) to 13 min (260 k-points) on 16 vCPUs (AMD EPYC), summing to 31 min.", "r²SCAN single point (104 atoms, 20 k-points, spin-polarised, cell with vacuum): 12 min on 32 vCPUs (AMD EPYC).", "Together these used 29 vCPU-hours.", "These runs were for 4 cuts of its faces together."]}}